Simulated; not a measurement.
{"formula": "BaScCr2O8", "space_group": "P-3m1", "property": "relaxed structure and formation energy", "method": {"name": "r²SCAN+U (U = 1 eV on Cr)", "program": "dft", "known_error": "On oxides and halides with a U in our tests, it missed measured formation enthalpies by 0.03 eV per atom and volumes by 1% on average. Its competing phases and elements may have used any of our builds. Put on one zero, their energies agreed within 0.13 meV per atom in nine of ten, but about one magnetic run in fifty ended in another state."}, "notes": ["A learned potential took the relaxation's first steps, and DFT finished it. No distortion of lower symmetry was looked for, except any that an order of spins or orbitals brings, so the crystal may be unstable against one.", "The hull is built from a list of measured and predicted phases of these elements, in the same method. Most of those were relaxed by a learned potential and then loosely by DFT, which in a few left the potential's cell as it was.", "The energies of the metals with a U, and of O₂, F₂ and Cl₂, each have a shift that is fitted to measured formation enthalpies.", "The states at the Fermi level are averaged over about 0.1 eV.", "A label such as O1 counts that element's sites, in the structure's order.", "The formation energy is relative to bcc Ba, hcp Sc (ferromagnetic in r²SCAN, unlike the real metal; the moments lower that metal by about 40 meV per Sc atom), Cr's fitted energy and O₂'s fitted energy.", "Our list of phases has no other structure of this formula, so none was compared.", "r²SCAN+U can choose the wrong magnetic order, or give one to a crystal that really has none."], "caution": "Some of these results are doubtful; see the notes after them.", "structure": {"cell": {"a": 5.515, "c": 7.306}, "sites": [["Ba", "1a", 0, 0, 0], ["Sc", "1b", 0, 0, 0.5], ["Cr", "2d", "1/3", "2/3", 0.2452], ["O", "2d", "1/3", "2/3", 0.0222], ["O", "6i", 0.1674, 0.8326, 0.3179]], "relaxed_in": "r²SCAN+U (U = 1 eV on Cr)", "before_relaxation": {"source": "a calculated one from the Alexandria database", "space_group": "P-3m1", "cell": {"a": 5.591, "c": 7.418}, "sites": [["Ba", "1a", 0, 0, 0], ["Sc", "1b", 0, 0, 0.5], ["Cr", "2d", "1/3", "2/3", 0.2478], ["O", "2d", "1/3", "2/3", 0.0242], ["O", "6i", 0.1667, 0.8333, 0.3197]]}}, "values": {"formation_energy_eV_per_atom": -2.538, "energy_above_hull_meV_per_atom": 70, "band_gap_eV": 0.0, "states_at_fermi_level_per_eV_per_atom": 0.41, "unenhanced_sommerfeld_coefficient_mJ_per_K2_per_mol_of_atoms": 0.96, "density_g_per_cm3": 3.57, "volume_Å3_per_atom": 16.04, "magnetic_order": "ferromagnetic", "kind_of_order_is_decided_in_this_method": false, "net_moment_μB_per_formula_unit": 1.0, "dimensions_of_bonding": 3, "is_polar": false, "nearest_neighbours_Å": {"Cr–O": 1.63, "Sc–O": 2.08, "Ba–O": 2.82}, "neighbours": {"Ba": "12 O (6 at 2.82 and 6 at 3.19 Å)", "Sc": "6 O at 2.08 Å [ScO₆ octahedron, angles 83 to 97°]", "Cr": "4 O (1 at 1.63 and 3 at 1.67 Å) [CrO₄ tetrahedron]", "O1": "1 Cr at 1.63 Å and 3 Ba at 3.19 Å", "O2": "1 Cr at 1.67 Å, 1 Sc at 2.08 Å (Cr–O–Sc 159°) and 1 Ba at 2.82 Å"}, "shortest_distances_of_other_pairs_Å": {"Ba–Sc": 3.65, "Ba–Cr": 3.65, "Sc–Cr": 3.69}, "lowest_mixture_of_other_formulas": [{"formula": "BaCrO4", "space_group": "Pnma", "share_of_atoms": 0.5, "formation_energy_eV_per_atom": -2.51, "structure_is_from": "the Materials Project"}, {"formula": "Sc2Cr3O12", "space_group": "R32", "share_of_atoms": 0.236, "formation_energy_eV_per_atom": -2.308, "structure_is_from": "our own calculations"}, {"formula": "Sc2O3", "space_group": "Ia-3", "share_of_atoms": 0.139, "formation_energy_eV_per_atom": -3.946, "structure_is_from": "the Materials Project"}, {"formula": "CrO2", "space_group": "P4_2/mnm", "share_of_atoms": 0.125, "formation_energy_eV_per_atom": -2.077, "structure_is_from": "the Materials Project"}], "energy_above_that_mixture_meV_per_atom": 70}, "notes_on_the_results": {"notes": ["Through its 12 O, Ba shares faces with 2 Sc, and edges with 6 Ba and 6 Cr. Through its 6 O, Sc shares faces with 2 Ba, and corners with 6 Cr. Through its 4 O, Cr shares edges with 3 Ba, and corners with 3 Sc.", "The magnetic order is undecided, since the lowest states are too close to rank with confidence.", "In its magnetic order, a distortion shifts atoms by up to 0.04 Å, which is averaged out in the structure that is given.", "Occupations of the d shells' natural orbitals, out of 1 for each spin, with U = 1 eV on Cr: Cr, majority 0.69, 0.46, 0.43, 0.42, 0.41 and minority 0.41, 0.40 × 2, 0.37, 0.33.", "The electrons with a U may settle in several states, and this is the lowest that a search found in this cell.", "Its Fermi level lies about 0.3 eV above a gap of about 2.1 eV, with 1 electron between them for every 12 atoms.", "The crystal comes out as a metal with its U, which suits insulators: a U favours moments, and an order of charges or orbitals that would open a gap can be missed."]}, "run_times": {"relaxation_and_ground_state": ["The learned potential PET-OMat, first guess at the structure, which DFT may not use (12 atoms): 9 s on 4 vCPUs (Intel Xeon).", "r²SCAN+U single point, 14 runs (12 atoms): from 9 s (84 k-points, light settings) to 34 s (90 k-points, spin-polarised, light settings) on 4 vCPUs (AMD EPYC), summing to 4.7 min.", "r²SCAN+U single point, 13 runs (spin-polarised, light settings): from 11 s (12 atoms, 128 k-points) to 52 s (24 atoms, 64 k-points) on 16 vCPUs (AMD EPYC), summing to 4.6 min.", "r²SCAN+U search for the lowest filling of the orbitals, 3 runs (12 atoms, 18 k-points, spin-polarised, light settings): 11 s to 2.8 min each on 4 vCPUs (AMD EPYC), summing to 4.7 min.", "r²SCAN+U relaxation, 6 runs (spin-polarised): from 36 s (12 atoms, 240 k-points, 6 steps) to 71 s (24 atoms, 243 k-points, 3 steps) on 16 vCPUs (AMD EPYC), summing to 4.6 min.", "r²SCAN+U single point with band energies, 2 runs (12 atoms, 486 k-points, spin-polarised): 29 s (bands at 6 k-points) and 54 s (bands at 320 k-points) on 16 vCPUs (AMD EPYC).", "Together these used 3.5 vCPU-hours."]}}